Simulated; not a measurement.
{"formula": "Ta3VCr8", "space_group": "P3m1", "property": "plasma frequency and Fermi velocity", "method": {"name": "r²SCAN", "program": "The DFT code and BoltzTraP2 26.3.1", "known_error": "In our tests on 28 metals, its plasma frequencies missed the measured ones by 13% in the median and were mostly too high, most of all in the magnets Fe and FeSn, at 1.7 and 2.6 times the measured."}, "notes": ["BoltzTraP2 interpolated the bands from 173 irreducible k-points. The sums over the Fermi surface are at 300 K, without spin–orbit coupling. The plasma frequency is Drude's, unscreened. All electrons are taken to have one mean free path λ, which isn't calculated. Correlations that make electrons heavier are left out.", "The remaining notes are on the crystal's structure and ground state.", "r²SCAN puts the magnetic metals Cr, Fe and Co too low in energy beside many of their compounds, so one that has been made can seem unstable, most of all where that element is among its competing phases."], "values": {"plasma_frequency_eV": 3.01, "rms_fermi_velocity_1e5_m_per_s": 2.38, "resistivity_times_mean_free_path_1e-16_ohm_m2": 13.7, "lowest_plasma_frequency_eV": 2.96, "highest_plasma_frequency_eV": 3.11, "resistivity_times_mean_free_path_along_best_axis_1e-16_ohm_m2": 11.6, "resistivity_times_mean_free_path_along_worst_axis_1e-16_ohm_m2": 15.0}, "structure": {"cell": {"a": 4.833, "c": 7.927}, "sites": [["Ta", "1a", 0, 0, 0], ["Ta", "1a", 0, 0, 0.3831], ["Ta", "1b", "1/3", "2/3", 0.5064], ["V", "1b", "1/3", "2/3", 0.8847], ["Cr", "1c", "2/3", "1/3", 0.4445], ["Cr", "1c", "2/3", "1/3", 0.942], ["Cr", "3d", 0.4963, 0.5037, 0.1904], ["Cr", "3d", 0.8365, 0.1635, 0.6962]], "relaxed_in": "r²SCAN", "starting_structure": "a calculated one from the Alexandria database"}, "ground_state": {"method": "r²SCAN", "program": "dft", "energy_above_hull_meV_per_atom": 149, "magnetic_order": "none"}, "notes_on_the_results": {"notes": ["The plasma frequency is 2.96 eV in the ab plane and 3.11 along c, with a root mean square of 3.01. On their own k-mesh, these sums have 0.82 states per eV and atom at the Fermi level.", "The resistivity times λ is 15.0 × 10⁻¹⁶ Ω m² in the ab plane and 11.6 along c, with a harmonic mean of 13.7."]}, "run_times": {"this_property": ["r²SCAN single point with band energies (12 atoms, 320 k-points, bands at 69 k-points): 45 s on 4 vCPUs (Intel Xeon).", "r²SCAN single point with band energies, 2 runs (12 atoms, 320 k-points): 10 s (bands at 173 k-points) and 17 s (bands at 320 k-points) on 16 vCPUs (AMD EPYC).", "BoltzTraP2, band interpolation and Boltzmann transport, 2 runs (12 atoms, 10 bands): 7 s (69 irreducible k-points) and 7 s (173 irreducible k-points) on 4 vCPUs (AMD EPYC).", "Together these used 11 vCPU-minutes."]}}